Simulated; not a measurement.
{"formula": "Ba6SnNb4O18", "space_group": "R-3m", "property": "surface energy and band edges", "of": {"face": "(1 0 -1 7)", "terminations": ["half a plane of O, with Sn at 0.09 Å beneath it as cut", "half a plane of O, with NbO2 at 0.18 Å, 2 O at 0.36 Å and Nb at 0.47 Å beneath it as cut"]}, "method": {"name": "r²SCAN on a slab, with HSE06 for the band edges that are marked so", "program": "dft", "known_error": "In our tests on ten faces, ionisation energies were on average 0.4 eV off in HSE06 and 0.8 in r²SCAN, and up to 1.1 and 1.7 too low (MgO), and seven faces' affinities 0.3 and 0.4 eV off on average, and up to 0.9 and 1.2; the surface energy is untested."}, "notes": ["The band edges are the crystal's own, and leave out the face's states in the gap, which either side may hold.", "The cut leaves half of one plane on each side, and a face that ends in a whole plane can have very different values.", "The cut breaks 24.2 Ba–O (2.71 to 3.02 Å), 4.7 Nb–O (2.07 to 2.26 Å) and 1.9 Sn–O (2.08 Å) bonds per nm², for the two new faces together.", "The slab's two sides differ, so its energy and stress are their means, and any pair of numbers is in the order of the terminations.", "The slab is bare and stoichiometric. A learned potential (PET-OMat) chose its cut and starting positions, from which r²SCAN relaxed it, with its middle held. A reconstruction may have been missed.", "The values leave out spin–orbit coupling.", "The remaining notes are on the crystal's structure and ground state.", "In a wide-gap oxide of Ti, V, Nb, Ta, Mo or W, the gap in r²SCAN is typically 0 to 15% below the measured edge of absorption, by our tests."], "caution": "Some of these results are doubtful; see the notes after them.", "structure": {"cell": {"a": 5.816, "c": 42.607}, "sites": [["Ba", "6c", 0, 0, 0.086], ["Ba", "6c", 0, 0, 0.1864], ["Ba", "6c", 0, 0, 0.3614], ["Sn", "3a", 0, 0, 0], ["Nb", "6c", 0, 0, 0.2762], ["Nb", "6c", 0, 0, 0.4492], ["O", "18h", 0.1635, 0.8365, 0.6944], ["O", "18h", 0.1636, 0.8364, 0.2521], ["O", "18h", 0.1634, 0.8366, 0.5313]], "relaxed_in": "r²SCAN", "starting_structure": "a calculated one from the Materials Cloud three-dimensional crystals database, as copied in the data set Massive Atomic Diversity", "slab": {"atoms": 145, "thickness_A": 19.4, "surface_cell": {"a": 5.82, "b": 18.66, "gamma": 99.0}}}, "values": {"mean_surface_energy_J_per_m2": 1.0, "ionisation_energy_eV": [6.04, 5.67], "electron_affinity_eV": [2.27, 1.9], "ionisation_energy_hse06_eV": [6.72, 6.36], "electron_affinity_hse06_eV": [1.95, 1.59], "filled_surface_states_above_valence_top_eV": 0.34, "empty_surface_states_below_conduction_bottom_eV": 0.14, "mean_tensile_surface_stress_averaged_over_directions_N_per_m": 0.8, "outer_atoms_move_out_from_slab_middle_A": [{"O": 0.37}, {"O": 0.41}]}, "ground_state": {"method": "r²SCAN", "program": "dft", "energy_above_hull_meV_per_atom": 0, "magnetic_order": "none"}, "notes_on_the_results": {"notes": ["Relaxing moves O atoms by up to 1.5 Å, so the values are of a face that has rearranged, and may no longer end as it was cut.", "Another cut of this face gives 1.01 J/m², as the mean of its two sides."]}, "run_times": {"this_property": ["The learned potential PET-OMat, first guess at the structure, which DFT may not use (29 atoms): 14 s on 4 vCPUs (AMD EPYC).", "The learned potential PET-OMat, screening and relaxations of candidate slabs, 4 runs: from 2.0 min (at most 128 atoms, 1 face) to 7.2 min (at most 128 atoms, 12 faces) on 16 vCPUs, summing to 17 min.", "r²SCAN relaxation in a fixed cell, 8 runs (cell with vacuum): from 10 s (29 atoms, 9 k-points, 5 steps) to 2.9 min (145 atoms, 3 k-points, 7 steps) on 16 vCPUs, summing to 9.5 min.", "r²SCAN single point, 4 runs (29 atoms): from 17 s (9 k-points, cell with vacuum) to 40 s (48 k-points) on 4 vCPUs (Intel Xeon), summing to 94 s.", "r²SCAN single point, 13 runs: from 21 s (58 atoms, 16 k-points, cell with vacuum) to 2.9 min (145 atoms, 8 k-points, cell with vacuum) on 16 vCPUs, summing to 16 min.", "r²SCAN single point with band energies, 4 runs (cell with vacuum): from 30 s (58 atoms, 16 k-points, bands at 12 k-points) to 7.0 min (145 atoms, 8 k-points, bands at 12 k-points) on 16 vCPUs, summing to 13 min.", "r²SCAN single point with band energies, 2 runs (29 atoms, bands at 1 k-point): 8 s (16 k-points) and 9 s (25 k-points) on 4 vCPUs (Intel Xeon).", "HSE06 single point with band energies (29 atoms, 16 k-points, bands at 5 k-points): 33 s on 16 vCPUs (AMD EPYC).", "HSE06 single point, 4 runs (cell with vacuum): from 33 s (29 atoms, 9 k-points) to 5.9 min (87 atoms, 3 k-points) on 16 vCPUs, summing to 12 min.", "Together these used 18 vCPU-hours.", "These runs were for 4 cuts of its faces together."]}}